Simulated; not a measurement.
{"formula": "YIr", "space_group": "Pm-3m", "property": "relaxed structure and ground state", "method": {"name": "PBEsol", "program": "VASP 6.6.1", "in_general": "The crystal is relaxed with density functional theory in VASP, a plane-wave PAW code, using PBEsol, a GGA functional, with spin. DFT starts from a learned potential's guess (PET-MAD or PET-OMat) where that lies near the starting structure, and from the starting structure too where the guess goes far. A few collinear magnetic orders are tried wherever a moment survives, and the relaxation keeps the starting symmetry unless such an order lowers it. All this is at 0 K, for perfectly ordered crystals, without zero-point energy, spin–orbit coupling, a Hubbard U or long-range dispersion forces. VASP gives the energies, forces and stresses, and our own optimiser moves the atoms and the cell, with the stress corrected for the finite cutoff."}, "values": {"volume_Å3_per_atom": 19.39, "density_g_per_cm3": 12.03, "formation_energy_eV_per_atom": -0.749, "band_gap_eV": 0.0, "magnetic_order": "none"}, "structure": {"cell": {"a": 3.385}, "sites": [["Y", "1a", 0, 0, 0], ["Ir", "1b", 0.5, 0.5, 0.5]], "relaxed_in": "PBEsol", "starting_structure": "a measured one from the Crystallography Open Database", "before_relaxation": {"space_group": "Pm-3m", "cell": {"a": 3.4}, "sites": [["Y", "1a", 0, 0, 0], ["Ir", "1b", 0.5, 0.5, 0.5]]}}, "measured": ["Measured at an unlisted temperature: a = 3.400 Å (Zeitschrift für Metallkunde 80, 192, 1989; COD 1523282). The relaxed volume is 1.3% smaller."], "notes_on_the_results": {"notes": ["Relaxed YIr: space group Pm-3m, 2 atoms in the primitive cell, 19.39 Å³ per atom, 12.03 g/cm³", "Neighbours: Y has 8 Ir at 2.93 Å and 6 Y at 3.39 Å. Ir has 8 Y at 2.93 Å and 6 Ir at 3.39 Å.", "Formation energy: −0.749 eV per atom, from hcp Y (space group P6_3/mmc) and fcc Ir (space group Fm-3m).", "Magnetism: no moments. No lower state came from starting with parallel or opposed spins. The first, coarse run had moments, which died in the relaxation.", "Band gap (PBEsol): none, so it is a metal. The density of states at the Fermi level, averaged over about 0.1 eV, is 0.43 per eV per atom."]}, "run_times": {"this_calculation": ["VASP, PBEsol single point, 8 runs (light settings): from 7 s (2 atoms, 11×11×11 k-mesh) to 89 s (4 atoms, 512 k-points, spin-polarised) on 16 vCPUs (AMD EPYC), summing to 3.5 min.", "The learned potential PET-OMat, finite-difference Hessian to precondition DFT's relaxation, 3 runs (2 atoms): 7 to 9 s each on 4 vCPUs (AMD EPYC), summing to 24 s.", "VASP, PBEsol relaxation, 3 runs (2 atoms, 3 steps): from 38 s to 2.7 min (both of those: 1,372 k-points, spin-polarised) on 16 vCPUs (AMD EPYC), summing to 4.2 min.", "VASP, PBEsol single point with band energies (2 atoms, 1,024 k-points, bands at 118 k-points): 11 s on 16 vCPUs (Intel Xeon).", "Together these used 2.1 vCPU-hours."]}}